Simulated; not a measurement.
{"formula": "ScRh3Al2", "space_group": "P-3m1", "property": "optical response and colour of a metal", "method": {"name": "r²SCAN", "program": "dft", "known_error": "In our tests on 21 metals, its reflectance near 633 nm missed the measured one by 4 percentage points in the median, but by 19 to 28 in copper, TiN and AuAl₂, and in an earlier test by 38 in VN."}, "notes": ["The spectrum is that of independent particles, without local fields or spin–orbit coupling. The free electrons' damping isn't calculated, but taken as 0.1 eV. The transitions between bands are smeared by 0.1 eV, and their lifetimes, which would smooth peaks and dips, are left out.", "A reflectance is a flat surface's at normal incidence, and the colour is that of its mirror reflection in daylight. They and ε are means over polarisations. The film is free-standing and has that mean ε, and the sunlight is AM1.5G. The sphere is far smaller than the wavelength, and a value for a range is a mean over photon energy. The dip is the lowest clear local minimum from 390 to 750 nm, and its place is only rough.", "The lowest plasmon is taken as the first energy at which ε₁ rises through zero with an ε₂ under 2, or under 5 if that zero is sharp. The strongest peak of energy loss can lie far higher. Over 8 eV ε₁ often grazes zero, so the plasmon can be many eV wide, and another zero could have counted. Its energy hasn't been tested against measurement."], "values": {"unscreened_plasma_energy_of_free_electrons_eV": 3.12, "least_unscreened_plasma_energy_over_polarisations_eV": 2.54, "polarisation_of_plasmon_and_onset": "across c", "interband_onset_eV": null, "reflectance_percent": {"450 nm": 37, "550 nm": 49, "633 nm": 56, "650 nm": 56}, "permittivity_at_633_nm": {"ε1": -2.3, "ε2": 20}, "dip_in_reflectance": {"wavelength_nm": 460, "reflectance_percent": 36}, "interband_ε2": {"0.5 eV": 47, "0.75 eV": 38, "1 eV": 33, "1.25 eV": 33, "1.5 eV": 25, "2 eV": 19, "3 eV": 12, "5 eV": 12}, "plasmonic_quality_−ε1/ε2_at_633_nm": 0.12, "colour_CIELAB": {"L*": 76, "a*": 3, "b*": 13, "C*": 13}, "sunlight_absorbed_by_an_opaque_piece_percent": 47, "daylight_through_a_10_nm_film_percent": 32, "absorption_of_a_small_sphere_in_water_um2_per_um3": {"400 to 700 nm": 17, "700 to 1350 nm": 5.1}, "mean_interband_ε2_from_800_to_2500_nm": 34}, "structure": {"cell": {"a": 4.317, "c": 10.598}, "sites": [["Sc", "2d", "1/3", "2/3", 0.17], ["Rh", "2c", 0, 0, 0.2606], ["Rh", "2d", "1/3", "2/3", 0.4231], ["Rh", "2d", "1/3", "2/3", 0.9151], ["Al", "1a", 0, 0, 0], ["Al", "1b", 0, 0, 0.5], ["Al", "2d", "1/3", "2/3", 0.6629]], "relaxed_in": "r²SCAN", "starting_structure": "a calculated one from the Alexandria database"}, "ground_state": {"method": "r²SCAN", "program": "dft", "energy_above_hull_meV_per_atom": 6, "magnetic_order": "none"}, "notes_on_the_results": {"notes": ["The free electrons' plasma energy is 3.12 eV (3.4 across c and 2.5 along c). The plasmon is given for light polarised across c, where the crystal conducts best. That polarisation's ε₁ first rises through zero at 0.83 eV, but with an ε₂ of 32 that is too damped to count as a plasmon. The lowest zero that is sharp, or has little loss, is the plasmon at 18.66 eV.", "Up to 8 eV, the mean ε₂ of the transitions between bands has a local peak of 14 at 4.5 eV. For light polarised across c, the ε₂ of the transitions between bands is already over 1 at 0.3 eV, the lowest energy that is looked at, so no onset is given. A clear window, in which it stays under 1 just above the plasmon, is looked for only where the plasmon lies under 5 eV.", "Between 0.5 and 5 eV, a small sphere of it in water absorbs with its most prominent peak at 2.45 eV, where its cross-section for each volume is 22 μm² per μm³ and ε is 0.53 + 9.2i. By 5 eV that cross-section has risen further, to 41. The sphere's plasmon needs ε₁ near −3.5 and a small ε₂.", "From 0.3 eV, the lowest energy that is looked at, to 0.83 eV, ε₁ is negative for one polarisation and positive for another, and that is the widest of several such stretches. But to count as hyperbolic it has to be larger in size than ε₂ in both, and no such range is 0.05 eV wide. Within that stretch it comes nearest at 0.42 eV, where ε is −22 + 64i across c and 18 + 56i along c."]}, "run_times": {"this_property": ["r²SCAN single point with independent-particle optics (12 atoms, 400 k-points, 93 empty bands, k·p interpolation between the k-points): 30 min on 4 vCPUs (AMD EPYC)."]}}